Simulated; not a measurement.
{"guest": "Cl", "face": "RuAl(110)", "about": "Cl on the face and between the atoms under it. That bears on whether it gathers at the face of a growing film of RuAl, or is buried in it. The face was cut from the crystal with a = 2.99 Å, with Al and Ru outermost. In r²SCAN+rVV10 a thinner clean slab has a lower magnetic state, which isn't used.", "coverage": "1 Cl atom in the cell, or 1.3 on each nm²", "method": "Plane-wave PAW DFT in VASP 6.6.1, with its usual datasets at 450 eV. rev-vdW-DF2 made the structures, from the proposals of the learned potential PET-MAD. RPBE, BEEF-vdW and r²SCAN+rVV10 are single points on those, with all lengths scaled to each one's own lattice. The face is an ideal one, in a small cell with no other defect, and energies are electronic unless they say otherwise. The slab is Al36Ru36, 10.6 Å thick with its lowest 24 atoms held, in a cell of 0.76 nm² by 24.1 Å. Its k-mesh is 3×3 for structures and 4×4 shifted for energies, which are extrapolated from a Gaussian smearing of 0.2 eV, and have a dipole correction. The slab's runs have no spin, and each state was tested for a magnet from one start in rev-vdW-DF2. Against rev-vdW-DF2's, lengths are +1.0% in RPBE, +0.6% in BEEF-vdW, -0.4% in r²SCAN+rVV10. A depth is measured from the surface that a ball of radius 4 Å traces as it rolls over the film's nuclei. An atom is on the face where that is negative, shallow down to 2.15 Å, and deep from there to 4.3 Å.", "search": "PET-MAD relaxed 113 starts of the atom, on the face and under it, and found 8 minima that leave the other atoms on their sites. DFT relaxed the lowest few of each zone, and also started in up to three shallow holes where PET-MAD has no minimum. A zone's state is the lowest that ended there. Any structure in which whole planes of the film had slid was set aside, even if lower, since these values are for the unfaulted film. PET-MAD then tried 0 bands between near minima, and 48 pushes of the atom. A top is the highest saddle that DFT converged on the lowest route that was found between two states, and was followed down on both sides. A route may begin at any site on the face whose depth is less than −0.8 Å, since moves along the face are taken to be easier. A lower state or route may exist, and a hop this near the face needn't have the bulk's barrier. Last, as a test, each buried state with a film atom over 0.6 Å off its clean site was shaken at random, by about 0.08 Å an atom, and relaxed again. One such shake can miss an unstable state.", "known_errors": ["Our check against measurements, mostly quoted ones, had only lone atoms in pure metals, with no halogen and only two on a lattice site. It added the interstitials' zero-point energies. For the deepest H's energy against the enthalpy of solution in the bulk, in 14 cases (H), rev-vdW-DF2 was off by a mean 0.11 eV (24% of their mean size), and by 21% in the changes between them, which met our mark. The first figure is 42% in RPBE, 52% in BEEF-vdW and 23% in r²SCAN+rVV10. For the face's state against the deepest, beside the enthalpy of segregation, in 15 cases (C, S, Si and H), rev-vdW-DF2 was off by a mean 0.29 eV (23% of their mean size), and by 56% in the changes between them, which missed our mark. The first figure is 25% in RPBE, 25% in BEEF-vdW and 30% in r²SCAN+rVV10. Those on a lattice site were off by 0.70 eV (50%) and 0.75 eV (79%), against measurements that we had marked beforehand as weak.", "For the barriers against measured ones, most of which are of diffusion in the bulk and were set beside the inner hop's, in 15 cases (C, H, N and O), rev-vdW-DF2 was off by a mean 0.24 eV (18% of their mean size), and by 34% in the changes between them, which missed our mark. The first figure is 17% in RPBE, 19% in BEEF-vdW and 19% in r²SCAN+rVV10.", "In random samples, the differences between a case's states and tops moved by a mean 0.01 eV (1% of their mean size) and at most 0.10 eV, in 174 cases, with two more k-points each way in rev-vdW-DF2. Lone atoms' formation energies then moved by a mean 0.01 eV (1% of their mean size) and at most 0.14 eV, in 171 cases. The Bader charges' grid wasn't tested.", "Our DFT code, a second code with its own datasets, differed on the energies between states and tops by a mean 0.02 eV (1% of their mean size) and at most 0.14 eV, in 122 cases, and in r²SCAN+rVV10 by a mean 0.02 eV (1% of their mean size) and at most 0.15 eV, in 122 cases. It didn't repeat the formation energies.", "On lattice sites, a larger slab moved those differences in rev-vdW-DF2 by a mean 0.11 eV (13% of their mean size) and at most 0.53 eV, in 18 cases, and the formation energies by a mean 0.09 eV (5% of their mean size) and at most 0.59 eV, in 20 cases.", "Between the atoms, a larger slab moved those differences in rev-vdW-DF2 by a mean 0.08 eV (4% of their mean size) and at most 0.37 eV, in 9 cases, and the formation energies by a mean 0.05 eV (4% of their mean size) and at most 0.20 eV, in 9 cases.", "With three times the starts, on the same potential, 1 of 119 states and 1 of 15 tops were new or over 0.05 eV lower."], "states": {"on the face": {"formation_energy_eV": {"from": "HCl less ½ H2, in the gas", "rev-vdW-DF2": -1.47, "RPBE": -0.97, "BEEF-vdW": -1.24, "r²SCAN+rVV10": -1.54, "range": "0.57 eV, 44% of their mean size", "signs": "agree"}, "in_rev-vdW-DF2": {"depth_Å": -2.18, "height_over_the_clean_face's_outermost_atoms_Å": 1.9, "nearest_neighbours_Å": {"Al": [2.43], "Ru": [2.49, 2.49]}, "bader_charge_e": -0.61, "largest_move_of_a_film_atom_Å": 0.1, "strain_energy_of_the_film_without_its_guests_on_the_structures_mesh_eV": 0.1, "wavenumbers_cm-1": "95 129 222", "it_and_its_neighbours_Å": "Cl 0.00 0.00 1.90; Al -1.40 -0.51 -0.01; Ru 0.21 1.66 0.06; Ru 1.22 -1.14 0.05"}}, "shallow": "No minimum was found that leaves the other atoms on their sites. DFT's starts there ended 3 on the face and 1 deep.", "deep": {"formation_energy_eV": {"from": "HCl less ½ H2, in the gas", "rev-vdW-DF2": 4.6, "RPBE": 5.31, "BEEF-vdW": 5.14, "r²SCAN+rVV10": 5.02, "range": "0.71 eV, 14% of their mean size", "signs": "agree"}, "energy_over_that_on_the_face_eV": {"rev-vdW-DF2": 6.08, "RPBE": 6.28, "BEEF-vdW": 6.38, "r²SCAN+rVV10": 6.55, "range": "0.47 eV, 7% of their mean size", "signs": "agree"}, "in_rev-vdW-DF2": {"depth_Å": 3.28, "height_over_the_clean_face's_outermost_atoms_Å": -3.2, "nearest_neighbours_Å": {"Ru": [2.18, 2.36, 2.36], "Al": [2.19, 2.19]}, "bader_charge_e": -0.99, "largest_move_of_a_film_atom_Å": 1.09, "strain_energy_of_the_film_without_its_guests_on_the_structures_mesh_eV": 3.15, "wavenumbers_cm-1": "257 320 425", "it_and_its_neighbours_Å": "Cl 0.00 0.00 -3.20; Ru 0.00 0.00 -1.02; Al -0.62 1.75 -4.38; Al 0.62 -1.75 -4.38; Ru 2.00 0.70 -4.24; Ru -2.00 -0.70 -4.24"}}}, "barriers": {"rates": "By transition-state theory for one atom, at kT/h over the highest in free energy of the top and the two states, with no tunnelling or count of equivalent paths. Only that atom vibrates, harmonically and as in rev-vdW-DF2, with modes under 50 cm⁻¹ raised to that. At a top it has the two modes across its own motion.", "°C": [200, 300, 400], "from the face to the deep state": {"route": "PET-MAD's route has 2 saddles, of which DFT tried the highest 1.", "inward": {"barrier_eV": {"rev-vdW-DF2": 6.39, "RPBE": 6.77, "BEEF-vdW": 6.88, "r²SCAN+rVV10": 7.24, "range": "0.85 eV, 12% of their mean size"}, "rev-vdW-DF2_zero_point_change_to_the_top_eV": 0.01, "rev-vdW-DF2_prefactor_at_300_°C_per_s": "1.2e+12", "log10_rate_constant_per_s": {"rev-vdW-DF2": [-56.0, -44.2, -35.8], "RPBE": [-60.1, -47.5, -38.7], "BEEF-vdW": [-61.3, -48.5, -39.5], "r²SCAN+rVV10": [-65.1, -51.7, -42.2], "range": [9.1, 7.5, 6.4]}}, "outward": {"no_single_barrier_or_rate": "In rev-vdW-DF2 on the structures' mesh, the route passes a minimum 0.78 eV under this state, at a depth of 2.5 Å, from which it has to climb 1.06 eV. That minimum would hold the atom, and the top's height wouldn't give the time that this way takes.", "top_over_this_state_eV": {"rev-vdW-DF2": 0.31, "RPBE": 0.49, "BEEF-vdW": 0.5, "r²SCAN+rVV10": 0.69, "range": "0.38 eV, 76% of their mean size"}}, "top_in_rev-vdW-DF2": {"depth_Å": 1.47, "height_over_the_clean_face's_outermost_atoms_Å": -1.18, "nearest_neighbours_Å": {"Al": [2.27, 2.4], "Ru": [2.32, 2.34, 2.47, 2.69]}, "bader_charge_e": -0.88, "largest_move_of_a_film_atom_Å": 2.04, "strain_energy_of_the_film_without_its_guests_on_the_structures_mesh_eV": 4.21, "wavenumbers_cm-1": "251 309", "it_and_its_neighbours_Å": "Cl 0.00 0.00 -1.18; Al -1.98 -0.10 -2.28; Ru -0.19 2.11 -2.13; Ru 1.30 -1.80 -0.42; Al 0.45 0.76 1.05; Ru -1.22 -1.72 0.11; Ru -2.06 1.29 -0.03"}, "minima_on_its_two_sides_in_rev-vdW-DF2": {"outer": {"is": "on the face", "depth_Å": -2.18, "eV_against_the_top_on_the_structures_mesh": -6.45}, "inner": {"is": "with one of the film's atoms moved by over 1.5 Å", "depth_Å": 2.51, "eV_against_the_top_on_the_structures_mesh": -1.06}}}}, "doubts": ["Some of these results are doubtful; see the notes after them."], "notes_on_the_results": {"doubts": ["The deep state isn't the lowest that was found. A structure with one of the film's atoms moved by over 1.5 Å lies 0.78 eV lower, in rev-vdW-DF2 on the structures' mesh, and such structures weren't sought for themselves."]}, "run_times": ["rev-vdW-DF2 single points on a crystal at several volumes in VASP (2 atoms): 379 s on 16 vCPUs (AMD EPYC).", "RPBE single points on a crystal at several volumes in VASP (2 atoms): 29 s on 16 vCPUs (AMD EPYC).", "BEEF-vdW single points on a crystal at several volumes in VASP (2 atoms): 378 s on 16 vCPUs (AMD EPYC).", "r²SCAN+rVV10 single points on a crystal at several volumes in VASP (2 atoms): 96 s on 16 vCPUs (AMD EPYC).", "a search with the learned potential PET-MAD, 5 runs (72 to 73 atoms): 22 to 337 s each on 16 vCPUs (AMD EPYC, Intel Xeon).", "rev-vdW-DF2 relaxation of a slab in VASP, with the learned potential PET-MAD choosing the steps, 14 runs (72 to 73 atoms): 670 to 5,231 s each on 16 vCPUs (AMD EPYC, Intel Xeon).", "rev-vdW-DF2 single point on a slab in VASP, with Bader's charges by critic2, 4 runs (72 to 73 atoms): 677 to 1,195 s each on 16 vCPUs (AMD EPYC, Intel Xeon).", "RPBE, BEEF-vdW and r²SCAN+rVV10 single points on a slab in VASP, 4 runs (72 to 73 atoms): 2,503 to 4,708 s each on 16 vCPUs (AMD EPYC, Intel Xeon).", "rev-vdW-DF2 test for spin in VASP (72 atoms): 2,730 s on 16 vCPUs (Intel Xeon).", "rev-vdW-DF2 test for spin, force constants of a guest, and single point without it in VASP, 3 runs (73 atoms): 3,370 to 5,322 s each on 16 vCPUs (AMD EPYC, Intel Xeon).", "rev-vdW-DF2 search for a saddle in VASP, with the learned potential PET-MAD choosing the steps (73 atoms): 2,743 s on 16 vCPUs (AMD EPYC).", "rev-vdW-DF2 relaxations from a saddle's two sides in VASP, with the learned potential PET-MAD choosing the steps (73 atoms): 8,735 s on 16 vCPUs (Intel Xeon).", "rev-vdW-DF2 relaxation of a molecule, and its single points in four functionals, in VASP, 2 runs (2 atoms): 132 to 182 s each on 16 vCPUs (AMD EPYC)."]}